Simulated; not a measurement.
{"formula": "CoPO4", "space_group": "C222_1", "property": "altermagnetism and spin splitting", "method": {"name": "r²SCAN+U (U = 2.3 eV on Co)", "program": "dft", "known_error": "Its classing of a given order agreed with a second analysis for all 137 antiferromagnets in our tests, and r²SCAN overstated the largest splitting by 40% in the one metal that we set against photoemission (Yang et al., arXiv:2405.12575)."}, "notes": ["The remaining notes are on the crystal's structure and ground state.", "In our tests on oxides, the gap in r²SCAN with a U missed measured ones by 0.5 eV on average, and was about as often too wide as too narrow.", "r²SCAN+U can choose the wrong magnetic order, or give one to a crystal that really has none."], "caution": "The crystal's structure or ground state is in some doubt; see the notes after the results.", "structure": {"cell": {"a": 7.188, "b": 7.348, "c": 6.531}, "sites": [["Co", "4a", 0.1803, 0, 0], ["P", "4b", 0, 0.3132, 0.25], ["O", "8c", 0.0268, 0.1952, 0.0575], ["O", "8c", 0.1717, 0.4343, 0.2813]], "relaxed_in": "r²SCAN+U (U = 2.3 eV on Co)", "starting_structure": "a calculated one from the Open Quantum Materials Database"}, "values": {"is_altermagnet": true, "largest_spin_moment_within_a_sphere_μB": 2.9, "wave_type": "d", "mean_splitting_in_the_top_1_eV_of_filled_states_eV": 0.039, "mean_splitting_in_the_bottom_1_eV_of_empty_states_eV": 0.006, "largest_splitting_in_those_filled_states_eV": 0.295, "is_clearly_below_other_sorts_of_order": true, "best_other_order_less_best_altermagnet_meV_per_magnetic_atom": 6.8}, "measured": ["Measured on CoPO4 (Pnma): ordered moment 3.1 μB (for Co, neutron powder diffraction)."], "ground_state": {"method": "r²SCAN+U", "program": "dft", "energy_above_hull_meV_per_atom": 67, "magnetic_order": "antiferromagnetic"}, "notes_on_the_results": {"notes": ["In the calculated order, spins are opposed in all of the Co–Co pairs at 4.17 Å and in all at 5.02 Å. The real crystal's pattern can be another.", "It is an altermagnet, of d-wave type. No translation or inversion takes one spin's atoms to the other's, but a twofold rotation does. So the two spins' bands are split, with a sign that changes across two surfaces through Γ. Of the orders that were searched, the best that isn't an altermagnet lies 6.8 meV per Co higher. That compares the best order of each sort on the structure and k-points of the search's rougher runs, and so leaves out what each gains by relaxing. An order that alternates from cell to cell is no altermagnet. For each of the 5 distinct ways to double the cell, the one that is most like this order was also run, with no atom moved from this order's own relaxed structure. The lowest of those, which alternates across the (001) planes, lies 9.7 meV per Co higher. The energy that is given for the best other order counts the lowest of the doubled cells too.", "The splittings leave out spin–orbit coupling, and are between each band and the same band of the other spin at its k-point. A mean splitting is over a mesh of 1,009 k-points that is skewed to keep off the planes where symmetry allows no splitting. The largest splitting found in the top 1 eV of the filled states is 0.29 eV, between −0.95 and −0.66 eV from the valence top, at a point near k = (0.06, 0.7, 0.21). Bands are paired in order of energy, which understates a splitting where they cross. Here k is in the reciprocal axes of the conventional cell.", "The remaining notes are on the crystal's structure and ground state.", "Another structure of this formula, one from the Materials Project in space group Cmcm, lies 52 meV per atom below the crystal.", "Another structure of this formula, one from the Materials Project in space group Pnma, lies 45 meV per atom below the crystal."]}, "run_times": {"this_property": ["r²SCAN+U single point with band energies (12 atoms, 216 k-points, bands at 504 k-points, spin-polarised): 53 s on 16 vCPUs (Intel Xeon).", "r²SCAN+U single point (12 atoms, 128 k-points, spin-polarised): 31 s on 4 vCPUs (Intel Xeon).", "r²SCAN+U single point, 5 runs (24 atoms, 64 k-points, spin-polarised): 32 to 51 s each on 16 vCPUs (Intel Xeon), summing to 3.1 min.", "Together these used 65 vCPU-minutes."]}}